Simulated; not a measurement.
{"formula": "VCr2Pd8", "space_group": "C2/m", "property": "orbital make-up of the electronic states", "method": {"name": "r²SCAN, with Löwdin's projections of the states", "program": "our DFT code", "known_error": "In our tests on 61 crystals, our DFT code and VASP agreed within 0.05 eV on a centre and 1 point on a share nine times in ten, but another choice of orbitals often changes a share by 10 to 60% of itself, and typically moves a centre by 0.1 eV, or by 0.3 for an early metal's d and 0.7 for a metal's p."}, "notes": ["Our DFT code projects the states on free atoms' orbitals, made orthogonal by Löwdin's method, and our own script averages over energy, so counts and shares are approximate.", "A shell's centre is the mean energy of the middle 80% of its filled states, over all its element's atoms, and its marks are the means around their 10% and 90% points. Its count includes its share of the bonds, so a formally empty shell has one too.", "Energies are from the Fermi level, and states are counted down to −12 eV, or −17 for V 3d and Cr 3d. A shell may have gaps between its marks, so its centre is a mean and needn't be a level. Weight in a distant band can pull a mark far out, and the centre too.", "Densities of states are of both spins, and are converged to about 5%, except beside narrow peaks and in dips. Those at the Fermi level are averaged over about 0.1 eV, so beside a steep edge they take in its tail.", "The rest of the states lies in shells that aren't named, such as most elements' outer s, or in no orbital, as between the atoms. Most metals' empty p shells aren't projected on, so their neighbours' counts and shares take in part of that weight.", "The remaining notes are on the crystal's structure and ground state.", "r²SCAN puts the magnetic metals Cr, Fe and Co too low in energy beside many of their compounds, so one that has been made can seem unstable, most of all where that element is among its competing phases.", "A non-collinear magnetic order, of which none was calculated, may be lower.", "r²SCAN can give a metal moments that are too large, or that the real one lacks, and can choose the wrong order."], "caution": "The crystal's structure or ground state is in some doubt; see the notes after the results.", "structure": {"cell": {"a": 13.867, "b": 3.93, "c": 6.178, "beta": 106.36}, "sites": [["V", "2a", 0, 0, 0], ["Cr", "4i", 0.2753, 0, 0.356], ["Pd", "4i", 0.095, 0, 0.4499], ["Pd", "4i", 0.1794, 0, 0.9148], ["Pd", "4i", 0.3619, 0, 0.8143], ["Pd", "4i", 0.4557, 0, 0.2698]], "relaxed_in": "r²SCAN", "starting_structure": "a calculated one from the Alexandria database"}, "values": {"filled_shells": {"V 3d": {"electrons_per_atom": 3.6, "centre_eV": -1.96, "lower_mark_eV": -4.6, "upper_mark_eV": -0.2}, "Cr 3d": {"electrons_per_atom": 4.8, "centre_eV": -1.8, "lower_mark_eV": -4.3, "upper_mark_eV": -0.3}, "Pd 4d": {"electrons_per_atom": 9.3, "centre_eV": -2.96, "lower_mark_eV": -4.8, "upper_mark_eV": -0.9}}, "states_at_the_fermi_level_per_eV_per_atom": 0.85, "mean_states_per_eV_per_atom_in_ranges_from_the_fermi_level": {"−1.5 to 0 eV": 1.32, "−0.3 to 0 eV": 1.03, "0 to 0.3 eV": 0.75, "0 to 1.5 eV": 0.6}, "shares_at_the_fermi_level_percent": {"Pd 4d": 44, "Cr 3d": 24, "V 3d": 20, "the rest": 11}, "states_at_the_fermi_level_per_eV_per_atom_of_its_element": {"V 3d": 1.88, "Cr 3d": 1.13, "Pd 4d": 0.52}}, "ground_state": {"method": "r²SCAN", "program": "our DFT code", "energy_above_hull_meV_per_atom": 17, "magnetic_order": "antiferromagnetic"}, "notes_on_the_results": {"notes": ["Within 1.5 eV of the Fermi level the density of states, per eV and atom and averaged over about 0.1 eV, is highest (1.68) at the lower end of that range. Within 1.5 eV of the Fermi level it is lowest (0.46) at +0.75 eV.", "The remaining notes are on the crystal's structure and ground state.", "In its magnetic order, a distortion shifts atoms by up to 0.02 Å, which is averaged out in the structure that is given."]}, "run_times": {"this_property": ["Our DFT code, r²SCAN single point with density of states (22 atoms, 180 k-points, 990-point k-mesh for the density of states, spin-polarised): 8.2 min on 16 vCPUs (Intel Xeon)."]}}